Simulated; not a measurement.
{"material": "amorphous Ga₃₉In₃₉Zn₂₂ oxide", "nominal_atomic_percent": {"Ga": 16.32, "In": 16.32, "O": 58.16, "Zn": 9.21}, "how_its_cells_were_made": "The learned potential PET-MAD-S 1.6 cooled 6 melts of about 98 atoms (starting temperature 3200 to 3900 K) at 73 to 210 K/ps, with its pressure corrected to DFT's, to 45% of their starting temperature, and then to 300 K in a few ps. VASP, in r²SCAN+rVV10 without spin, then relaxed each glass's atoms and volume at 0 K. Springs kept the hot anions from pairing. So fast a quench leaves more disorder than a real glass has, and the composition may really crystallise or unmix.", "cell": "Number 3 of 6. One cell's values scatter about the glass's.", "atoms_in_the_cell": {"Ga": 16, "In": 16, "O": 57, "Zn": 9}, "structure": {"method": "A learned potential's quench, last relaxed in r²SCAN+rVV10 by our DFT code.", "cubic_cell_side_angstrom": 10.778, "positions_angstrom": {"Ga": [[0.82, 5.37, 10.2], [8.38, 0.18, 5.37], [4.77, 6.85, 5.23], [7.75, 8.09, 4.17], [5.15, 3.78, 4.2], [8.93, 0.13, 8.17], [0.46, 8.48, 1.66], [7.63, 0.78, 10.5], [0.87, 9.74, 9.38], [8.48, 3.28, 4.32], [3.06, 2.07, 2.07], [0.02, 2.18, 6.59], [4.97, 4.69, 7.28], [3.37, 8.64, 3.16], [9.85, 8.61, 6.41], [5.86, 0.19, 7.38]], "In": [[0.99, 0.01, 4.16], [3.46, 4.6, 0.98], [6.7, 5.58, 9.97], [4.82, 0.57, 4.37], [9.22, 3.31, 10.54], [2.98, 1.99, 6.64], [6.84, 7.88, 7.52], [6.39, 3.09, 1.55], [4.73, 2.47, 9.51], [9.65, 7.46, 9.42], [1.83, 5.72, 6.85], [2.5, 8.93, 6.45], [0.92, 3.93, 4.1], [9.41, 5.16, 7.2], [9.15, 5.83, 2.06], [8.79, 0.24, 2.42]], "O": [[2.24, 3.64, 2.48], [4.95, 4.58, 2.49], [10.14, 9.5, 8.37], [5.22, 4.2, 10.59], [6.81, 3.22, 3.62], [4.24, 9.69, 0.12], [0.75, 7.73, 6.45], [4.24, 7.07, 3.5], [4.24, 0.94, 8.15], [8.33, 4.22, 8.85], [9.07, 1.55, 6.92], [2.35, 0.52, 2.63], [7.13, 0.38, 8.7], [3.52, 7.1, 6.53], [0.22, 8.48, 10.62], [4.86, 1.68, 2.44], [5.78, 3.12, 7.81], [0.18, 4.03, 6.4], [4.83, 9.76, 3.04], [2.37, 8.5, 1.59], [5.97, 1.53, 0.09], [5.38, 6.99, 0.54], [7.38, 10.13, 0.95], [8.87, 7.13, 7.48], [4.08, 2.5, 4.92], [8.31, 1.95, 1.24], [5.86, 6.06, 8.12], [9.73, 4.24, 3.33], [7.5, 7.17, 2.52], [7.59, 7.58, 9.79], [1.08, 1.99, 5.03], [1.69, 5.66, 4.77], [6.44, 0.77, 5.75], [7.78, 9.91, 3.89], [8.15, 4.07, 5.94], [9.94, 5.89, 0.08], [5.27, 9.25, 7.67], [10.32, 10.3, 5.58], [7.76, 4.62, 0.87], [9.35, 7.58, 4.87], [1.36, 0.31, 10.45], [3.11, 2.52, 0.17], [1.94, 8.83, 4.29], [0.48, 3.58, 10.44], [5.2, 5.07, 5.48], [9.3, 1.21, 9.73], [0.43, 5.92, 8.48], [3.2, 4.12, 7.48], [1.28, 1.67, 7.84], [6.41, 7.68, 5.41], [10.61, 10.04, 2.43], [8.16, 9.63, 6.79], [2.46, 6.03, 10.72], [9.01, 1.51, 4.15], [2.35, 9.09, 8.53], [3.17, 0.02, 5.69], [0.02, 6.98, 2.54]], "Zn": [[4.02, 9.89, 9.02], [3.59, 7.7, 0.21], [5.68, 6.4, 2.39], [2.55, 10.38, 0.93], [6.84, 8.32, 0.65], [7.61, 2.9, 7.41], [5.37, 10.74, 1.37], [0.55, 7.22, 4.42], [1.43, 2.07, 9.77]]}}, "density": {"method": "The volume that VASP's r²SCAN+rVV10 gave after the learned potential's quench.", "known_error": "It was 4% from the measured density (root mean square) in 45 oxide glasses and dense films.", "g_per_cm3": 5.91}, "thermal_conductivity": {"method": "Calculated by the harmonic theory of Allen and Feldman, in r²SCAN+rVV10 without spin, by our plane-wave PAW DFT code. That relaxed the cell's atoms again at its volume, to 0.003 eV/Å, and found its force constants by perturbation theory, at 500 eV and Γ. They were interpolated to 4×4×4 wavevectors, with the long-ranged forces of the Born charges. A mode's diffusivity sums its couplings to the others by the heat flux, and we gave that sum's delta function a Gaussian's standard deviation of 1 meV, which is four spacings of the lower half of the modes. The modes have Bose–Einstein statistics, and the structure is frozen at every temperature. Anharmonicity, the long free paths of sound waves, any electrons' heat and a film's interfaces are left out.", "known_error": "It usually reads low, and it failed its check on films. For about 55 bulk oxide glasses at room temperature, it gave a median 0.8 of the measured value, and 0.65 to 1.1 for eight in ten. About a quarter of those were measured as diffusivities, which we multiplied by our own heat capacities. For 19 oxide and nitride films the median was 0.8 too, but that range was 0.5 to 1.6, and it predicted the changes between one laboratory's films no better than assuming none. In–Zn and In–Ga–Zn oxides read 0.45 to 0.75, and no oxide of Hf or Zr could be checked. Other temperatures are nearly unchecked, and the cold values can be much lower still, as Si₃N₄'s was at 100 K.", "at_300_k_w_per_m_k": 0.743, "along_x_y_and_z_at_300_k_w_per_m_k": [0.697, 0.752, 0.779], "by_temperature_w_per_m_k": {"100 K": 0.435, "150 K": 0.562, "200 K": 0.646, "250 K": 0.703, "300 K": 0.743, "400 K": 0.791, "500 K": 0.817, "600 K": 0.833}}, "dielectric_response": {"method": "Perturbation theory in r²SCAN+rVV10 by our DFT code, on a shifted 2×2×2 mesh, with the ions' part from the harmonic modes at Γ. One soft mode can dominate that part in a cell.", "known_error": "These weren't themselves checked against measurements. In 356 oxide cells both constants were a median 2% above those of a method in VASP, whose static constant erred by about 25% against measured oxides. That one was 1.6 to 1.8 times too high for five of nine films with much La or Zr, and only 0.4 to 0.6 of the four highest measured constants, those of Nb₂O₅, SrTa₂O₆, LaLuO₃ and a bismuth borate.", "electronic_dielectric_constant": 4.04, "static_dielectric_constant": 11.8, "mean_born_charges_e": {"Ga": 2.88, "In": 3.23, "O": -2.05, "Zn": 2.13}}, "notes_on_the_results": {"remarks": ["1 of the 6 melts showed Bragg peaks at first, and ended amorphous only when cooled again, faster."]}, "run_times": ["r²SCAN+rVV10 relaxation, perturbation theory with a field and Allen–Feldman sums in our DFT code (98 atoms): 763 s on 16 vCPUs (AMD EPYC)."]}